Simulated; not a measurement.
{"formula": "MgCoNiSn", "space_group": "F-43m", "property": "orbital make-up of the electronic states", "method": {"name": "r²SCAN, with Löwdin's projections of the states", "program": "our DFT code", "known_error": "In our tests on 61 crystals, our DFT code and VASP agreed within 0.05 eV on a centre and 1 point on a share nine times in ten, but another choice of orbitals often changes a share by 10 to 60% of itself, and typically moves a centre by 0.1 eV, or by 0.3 for an early metal's d and 0.7 for a metal's p."}, "notes": ["Our DFT code projects the states on free atoms' orbitals, made orthogonal by Löwdin's method, and our own script averages over energy, so counts and shares are approximate.", "A shell's centre is the mean energy of the middle 80% of its filled states, over all its element's atoms, and its marks are the means around their 10% and 90% points. Its count includes its share of the bonds, so a formally empty shell has one too.", "Energies are from the Fermi level, and states are counted down to −12 eV, or −17 for Sn 5s and Sn 5p. A shell may have gaps between its marks, so its centre is a mean and needn't be a level. Weight in a distant band can pull a mark far out, and the centre too.", "Densities of states are of both spins, and are converged to about 5%, except beside narrow peaks and in dips. Those at the Fermi level are averaged over about 0.1 eV, so beside a steep edge they take in its tail.", "The rest of the states lies in shells that aren't named, such as most elements' outer s, or in no orbital, as between the atoms. Most metals' empty p shells aren't projected on, so their neighbours' counts and shares take in part of that weight.", "These states are calculated without spin–orbit coupling, which would split Sn 5p.", "The remaining notes are on the crystal's structure and ground state.", "r²SCAN puts the magnetic metals Cr, Fe and Co too low in energy beside many of their compounds, so one that has been made can seem unstable, most of all where that element is among its competing phases.", "r²SCAN can give a metal moments that are too large, or that the real one lacks, and can choose the wrong order."], "caution": "The crystal's structure or ground state is in some doubt; see the notes after the results.", "values": {"filled_shells": {"Co 3d": {"electrons_per_atom": 8.0, "centre_eV": -2.02, "lower_mark_eV": -3.6, "upper_mark_eV": -0.8}, "Ni 3d": {"electrons_per_atom": 9.0, "centre_eV": -1.94, "lower_mark_eV": -3.3, "upper_mark_eV": -1.1}, "Sn 5s": {"electrons_per_atom": 1.5, "centre_eV": -8.58, "lower_mark_eV": -10.1, "upper_mark_eV": -4.5}, "Sn 5p": {"electrons_per_atom": 3.6, "centre_eV": -3.93, "lower_mark_eV": -6.1, "upper_mark_eV": -1.1}}, "states_at_the_fermi_level_per_eV_per_atom": 0.27, "mean_states_per_eV_per_atom_in_ranges_from_the_fermi_level": {"−1.5 to 0 eV": 0.94, "−0.3 to 0 eV": 0.33, "0 to 0.3 eV": 0.24, "0 to 1.5 eV": 0.4}, "shares_at_the_fermi_level_percent": {"Co 3d": 33, "Sn 5p": 26, "Ni 3d": 21, "Sn 5s": 3, "the rest": 18}, "states_at_the_fermi_level_per_eV_per_atom_of_its_element": {"Co 3d": 0.36, "Ni 3d": 0.22, "Sn 5s": 0.03, "Sn 5p": 0.28}}, "structure": {"cell": {"a": 6.132}, "sites": [["Mg", "4a", 0, 0, 0], ["Co", "4c", 0.25, 0.25, 0.25], ["Ni", "4d", 0.75, 0.75, 0.75], ["Sn", "4b", 0.5, 0.5, 0.5]], "relaxed_in": "r²SCAN", "starting_structure": "a calculated one from the Open Quantum Materials Database"}, "ground_state": {"method": "r²SCAN", "program": "our DFT code", "energy_above_hull_meV_per_atom": 80, "magnetic_order": "ferromagnetic", "kind_of_order_is_decided_in_this_method": false}, "notes_on_the_results": {"notes": ["Within 1.5 eV of the Fermi level the density of states, per eV and atom and averaged over about 0.1 eV, is highest (2.11) at −1.15 eV. It stays above half of that from −2.18 to −0.93 eV, which reaches beyond those 1.5 eV. Within 1.5 eV of the Fermi level it is lowest (0.18) at +0.50 eV.", "The remaining notes are on the crystal's structure and ground state.", "The magnetic order is undecided, since the lowest states are too close to rank with confidence."]}, "run_times": {"this_property": ["Our DFT code, r²SCAN single point with density of states (4 atoms, 10×10×10 k-mesh, 19×19×19 k-mesh for the density of states, spin-polarised): 55 s on 4 vCPUs (AMD EPYC)."]}}